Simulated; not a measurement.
{"formula": "Sc3InB", "space_group": "Pm-3m", "property": "electric field gradients and quadrupole couplings", "method": {"name": "r²SCAN", "program": "dft", "known_error": "In our tests on 74 crystals, 83 quadrupole couplings of various elements lay typically 10% from the measured ones, and within 25% four times in five, though small ones can be far off."}, "notes": ["The gradients are for atoms at rest. Vzz is the tensor's principal value of largest size. A coupling is the size of eQVzz/h, for the isotope's tabulated quadrupole moment Q (Stone, IAEA, INDC(NDS)-0833, 2021).", "Spin–orbit coupling is left out, which can move the gradients at and beside In. In our tests it moved some heavy elements' by next to nothing, and Bi's in Bi₂Se₃ by over half."], "values": {"sites": {"Sc": {"Vzz_1e21_V_per_m2": -10.0, "asymmetry": 0.0, "Vzz_axis": "along ⟨100⟩ (towards a neighbouring B)", "isotope": "45Sc", "quadrupole_coupling_size_MHz": 53.3, "highest_NQR_line_MHz": 11.4}, "In": {"Vzz_1e21_V_per_m2": 0.0}, "B": {"Vzz_1e21_V_per_m2": 0.0}}}, "structure": {"cell": {"a": 4.681}, "sites": [["Sc", "3c", 0, 0.5, 0.5], ["In", "1a", 0, 0, 0], ["B", "1b", 0.5, 0.5, 0.5]], "relaxed_in": "r²SCAN", "starting_structure": "a calculated one from the Materials Project"}, "ground_state": {"method": "r²SCAN", "program": "dft", "energy_above_hull_meV_per_atom": 83, "magnetic_order": "none"}, "notes_on_the_results": {"notes": ["Among the atoms of Sc, Vzz lies along 3 different directions."]}, "run_times": {"this_property": ["r²SCAN single point with electric field gradients, 2 runs (5 atoms): 7 s (2,048 k-points) and 9 s (4,000 k-points) on 4 vCPUs (Intel Xeon)."]}}